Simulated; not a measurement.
{"formula": "Au3ScO6", "space_group": "P-1", "property": "point defect", "of": {"defect": "F on O's site", "site": ["O", "2i", 0.2393, 0.6884, 0.154]}, "method": {"name": "HSE06 supercell at one k-point, with the atoms held where r²SCAN left them after a search in PBEsol, and corrected for its size", "program": "VASP 6.6.1, with our DFT code for the band gap and the permittivities, and pydefect 0.10.1 for the correction"}, "notes": ["Only the nearest neighbours are listed, so longer bonds may be left out.", "The remaining notes are on the crystal's structure and ground state.", "In our tests on compounds of Rh, Ir, Pd, Pt or Au with oxygen or a halogen, the gap in r²SCAN was typically 30 to 50% narrower than HSE06's, which may itself be too wide."], "caution": "Some of these results are doubtful; see the notes after them.", "structure": {"cell": {"a": 4.367, "b": 5.727, "c": 5.832, "alpha": 67.9, "beta": 87.1, "gamma": 90.82}, "sites": [["Au", "1a", 0, 0, 0], ["Au", "1e", 0.5, 0.5, 0], ["Au", "1f", 0.5, 0, 0.5], ["Sc", "1g", 0, 0.5, 0.5], ["O", "2i", 0.1793, 0.1435, 0.6517], ["O", "2i", 0.2393, 0.6884, 0.154], ["O", "2i", 0.3172, 0.6549, 0.6745]], "relaxed_in": "r²SCAN", "starting_structure": "a guess, made by putting other elements into another crystal's structure, and relaxing or resizing it with learned potentials"}, "values": {"host_band_gap_eV": 2.54, "stable_charges": [1, 0], "transition_levels": [{"charges": "+1/0", "above_valence_band_eV": 1.33, "below_conduction_band_eV": 1.21}]}, "ground_state": {"method": "r²SCAN", "program": "our DFT code", "energy_above_hull_meV_per_atom": 0, "magnetic_order": "none"}, "notes_on_the_results": {"notes": ["Charges from +1 to −1 were calculated, in a supercell of 60 atoms whose images lie 9.6 Å apart. There, at one mean-value k-point, away from Γ, VASP relaxed 13 defect structures with PBEsol, and then, with r²SCAN, the best at each charge that the defect held. A relaxation stops, often at its first step in the second functional, once it is predicted to gain under 4 meV more in the first or 8 meV in the second, and that gain is counted. One that runs out of steps may have up to 50 meV left. The size correction (after Kumagai and Oba) uses a static permittivity of 9.4 to 12.9 by axis. Of three sites it is on the one that is lowest at a charge of +1, by 0.02 and 0.07 eV in PBEsol. Its other charges were started only there, and on another site its levels may differ.", "VASP then ran HSE06 on three of the defect's structures and on the perfect cell, with the atoms held. Those are the states that were stable in r²SCAN or might become so, and the hybrid hasn't tested any other charge. The valence-band top is the perfect cell's highest level, moved by r²SCAN's step from its k-point to the true top, and the gap of 2.5 eV is HSE06's by our DFT code. These values leave out spin–orbit coupling, which narrows the ground state's gap by 0.02 eV.", "As the Fermi level rises through the gap, the defect's charge goes from +1 to 0. (+1/0) lies 1.33 eV above the valence-band top and 1.21 eV below the conduction-band bottom. No negative state was found to be stable in the gap (though the crossing (0/−1) lies only 0.01 eV inside the conduction band).", "Counting from the valence-band top, the study from r²SCAN's energies, in the same gap, has (+1/0) at 1.36 eV; (0/−1) at 2.20 eV.", "At a charge of +1, it has 2 Au at 2.07 to 2.10 Å, 1 Sc at 2.31 Å and 1 O at 2.51 Å, where O had 2 Au at 1.99 Å, 1 Sc at 2.11 Å and 1 O at 2.49 Å. At a charge of 0, with one unpaired electron and 52% of the atoms' spin on one Au, it has 2 Au at 2.02 to 2.27 Å and 1 Sc at 2.19 Å, where O had 2 Au at 1.99 Å and 1 Sc at 2.11 Å.", "At a charge of −1 the extra electrons spread widely from each of the search's usual starting structures that settled in PBEsol, whose conduction band lies too low. So four distorted starting structures were relaxed again at a k-point where that band lies 0.17 eV higher. The lowest structure that kept those electrons localised was relaxed in r²SCAN at the usual k-point, and kept them there too.", "HSE06 often makes so wide a gap too narrow, by a few tenths of an eV or, in the widest, by over 2 eV, so levels may lie further from one edge or both than is given, and one just inside the true gap may be missed."], "on_the_method": {"known_error": "Twenty donors' levels were 0.13 eV from measured ones on average, but the eight deeper than 0.1 eV were 0.3 off and the worst 1.2."}}, "run_times": {"this_property": ["Our DFT code, r²SCAN single point (10 atoms, 72 k-points): 9 s on 4 vCPUs (AMD EPYC).", "Our DFT code, HSE06 single point with band energies (10 atoms, 120 k-points, bands at 4 k-points): 76 s on 16 vCPUs (AMD EPYC).", "Our DFT code, r²SCAN single point with band energies (10 atoms, 140 k-points, bands at 4 k-points): 14 s on 4 vCPUs (AMD EPYC).", "Our DFT code, r²SCAN DFPT Γ-point phonons, permittivity and Born charges with their ground state (10 atoms, 180 k-points, further k-points of its own for the field's response): 63 s on 16 vCPUs (AMD EPYC).", "pydefect, finite-size charge corrections, 15 runs: 2 s each on 4 vCPUs (AMD EPYC), summing to 30 s.", "Its runs, timed or not, include those on the perfect crystal, and the semilocal search for the defect's structures."]}}